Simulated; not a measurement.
{"formula": "RhMoO4", "space_group": "I4_1md", "property": "relaxed structure and formation energy", "method": {"name": "r²SCAN+U (U = 2.7 eV on Mo)", "program": "dft", "known_error": "On oxides and halides with a U in our tests, it missed measured formation enthalpies by 0.03 eV per atom and volumes by 1% on average. Its competing phases and elements may have used any of our builds. Put on one zero, their energies agreed within 0.13 meV per atom in nine of ten, but about one magnetic run in fifty ended in another state."}, "notes": ["A learned potential took the relaxation's first steps, and DFT finished it. No distortion of lower symmetry was looked for, except any that an order of spins or orbitals brings, so the crystal may be unstable against one.", "The hull is built from a list of measured and predicted phases of these elements, in the same method. Most of those were relaxed by a learned potential and then loosely by DFT, which in a few left the potential's cell as it was.", "The energies of the metals with a U, and of O₂, F₂ and Cl₂, each have a shift that is fitted to measured formation enthalpies.", "A label such as O1 counts that element's sites, in the structure's order.", "The formation energy is relative to fcc Rh, Mo's fitted energy and O₂'s fitted energy.", "Its gap is called direct or indirect in the zone of the magnetic cell, which is twice as large as the crystal's primitive cell and folds its bands.", "The gap in r²SCAN+U may be too narrow, but a U on Mo or W can also open a gap in a crystal that is really a metal.", "r²SCAN+U can choose the wrong magnetic order, or give one to a crystal that really has none.", "A U can give moments to a compound with one d electron that really has none, as it does the metal SrVO₃, and VO₂, whose ions really pair."], "caution": "Some of these results are doubtful; see the notes after them.", "structure": {"cell": {"a": 6.477, "c": 6.234}, "sites": [["Rh", "4a", 0, 0, 0], ["Mo", "4a", 0, 0, 0.4927], ["O", "8b", 0, 0.1921, 0.2537], ["O", "8b", 0, 0.1999, 0.7506]], "relaxed_in": "r²SCAN+U (U = 2.7 eV on Mo)", "before_relaxation": {"source": "a calculated one from the Alexandria database", "space_group": "I4_1md", "cell": {"a": 6.587, "c": 6.311}, "sites": [["Rh", "4a", 0, 0, 0], ["Mo", "4a", 0, 0, 0.4948], ["O", "8b", 0, 0.1932, 0.2535], ["O", "8b", 0, 0.1983, 0.7493]]}}, "values": {"formation_energy_eV_per_atom": -1.594, "energy_above_hull_meV_per_atom": 0, "band_gap_eV": 0.39, "gap_is_direct": false, "least_direct_gap_eV": 0.66, "density_g_per_cm3": 6.68, "volume_Å3_per_atom": 10.9, "magnetic_order": "antiferromagnetic", "kind_of_order_is_decided_in_this_method": true, "net_moment_μB_per_formula_unit": 0.0, "dimensions_of_bonding": 3, "is_polar": true, "nearest_neighbours_Å": {"Mo–O": 1.94, "Rh–O": 1.99}, "neighbours": {"Rh": "6 O (2 at 1.99, 2 at 2.01 and 2 at 2.02 Å) [RhO₆ octahedron, angles 76 to 102°]", "Mo": "6 O (4 at 1.94 and 2 at 2.06 Å) [MoO₆ octahedron, angles 78 to 101°]", "O1": "1 Mo at 1.94 Å and 2 Rh at 1.99 and 2.01 Å", "O2": "2 Mo at 1.94 and 2.06 Å and 1 Rh at 2.02 Å"}, "shortest_distances_of_other_pairs_Å": {"Rh–Mo": 3.07, "Rh–Rh": 3.59, "Mo–Mo": 3.59}, "lowest_mixture_of_other_formulas": [{"formula": "Rh2MoO6", "space_group": "P4_2/mnm", "share_of_atoms": 0.75, "formation_energy_eV_per_atom": -1.405, "structure_is_from": "the Materials Project"}, {"formula": "MoO2", "space_group": "P4_2/mnm", "share_of_atoms": 0.25, "formation_energy_eV_per_atom": -2.052, "structure_is_from": "the Materials Project"}]}, "notes_on_the_results": {"notes": ["Through its 6 O, Rh shares edges with 2 Mo, and corners with 4 Rh (Rh–O–Rh 128°) and 4 Mo. Through its 6 O, Mo shares edges with 2 Rh, and corners with 4 Rh and 4 Mo (Mo–O–Mo 127°).", "Another structure of this formula, one built by analogy in space group P2, lies 51 meV per atom above the crystal.", "Occupations of the d shells' natural orbitals, out of 1 for each spin, with U = 2.7 eV on Mo: Mo, majority 0.96, 0.46, 0.42, 0.39, 0.36 and minority 0.36, 0.34, 0.28, 0.27, 0.13.", "The electrons with a U may settle in several states, and this is the lowest that a search found in this cell."]}, "run_times": {"relaxation_and_ground_state": ["The learned potential PET-MAD, first guess at the structure, which DFT may not use (12 atoms): 20 s on 4 vCPUs (Intel Xeon).", "r²SCAN+U single point, 9 runs: from 8 s (12 atoms, 6×6×6 k-mesh, light settings) to 23 s (12 atoms, 6×6×6 k-mesh, spin-polarised, light settings) on 4 vCPUs, summing to 2.3 min.", "r²SCAN+U single point, 10 runs (spin-polarised): from 9 s (24 atoms, 108 k-points, light settings) to 46 s (24 atoms, 384 k-points) on 16 vCPUs, summing to 3.5 min.", "r²SCAN+U search for the lowest filling of the orbitals, 2 runs (spin-polarised, light settings): 17 s (24 atoms, 16 k-points) and 3.4 min (12 atoms, 3×3×3 k-mesh) on 4 vCPUs.", "r²SCAN+U relaxation, 2 runs (spin-polarised): 44 s (24 atoms, 96 k-points, 6 steps) and 52 s (12 atoms, 7×7×7 k-mesh, 7 steps) on 16 vCPUs.", "r²SCAN+U single point with band energies, 3 runs (24 atoms, 384 k-points, spin-polarised): from 38 s (bands at 15 k-points) to 74 s (bands at 146 k-points) on 16 vCPUs (AMD EPYC), summing to 2.9 min.", "Together these used 2.5 vCPU-hours."]}}